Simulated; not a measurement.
{"step": "CH3C(CH)NH2* → CH3C(CH)NH* + H*", "face": "CoSi₂(111)", "about": "Part of a network of reactions for the thermal atomic layer deposition of CoSi2 on itself. The slab was cut from the crystal at rev-vdW-DF2's lattice (a = 5.349 Å), and is 10.7 Å thick, with its lowest 50% of atoms held and Si outermost. In rev-vdW-DF2 it had the lowest surface energy of 18 endings of 9 low-index faces that aren't polar, each in its smallest cell, at chemical potentials midway between those of the film's equilibria with its two neighbouring solids. In rev-vdW-DF2's tests of this slab with Cl, CO and an adatom, a finer k-mesh than the energies' moved an energy of adsorption by up to 0.02 eV (1.6%), a wider cell (where the site was the same) by 0.01 eV (1.2%), and more held layers by 0.09 eV (7.5%), where the percentages are of those energies' mean size.", "method": "Plane-wave PAW DFT in our DFT code. rev-vdW-DF2 made the structures and vibrations, from starts that learned potentials proposed, and r²SCAN+rVV10, optB88-vdW and RPBE are single points on those structures. optB88-vdW is close kin to rev-vdW-DF2, so their agreement shows little, and RPBE has no dispersion, so it binds large fragments too weakly. A star marks what is adsorbed. Each fragment is alone in its cell on a clean face, where a film that grows is crowded and rough. Energies are electronic, with no zero-point energy unless they say so. The slab is Co36Si72, with its lowest 54 atoms held, in a cell of 1.12 nm² by 27.5 Å, with a dipole correction. Its k-mesh is 2×2 shifted for structures and 3×3 shifted for energies, which are extrapolated from a Gaussian smearing of 0.2 eV. Each energy had a search for lower electronic states. rev-vdW-DF2's also tested for a magnet, and the other methods have spin only where it found one. Wavenumbers are with the slab held still, so by the reduced mass the stretch of a bond to one of its atoms is too low, by up to about half where that atom is much the lighter. Reactants and products are each at their lowest found, and apart, from runs that aren't among those timed here. Atoms count as bonded within 1.22 times the sum of their covalent radii plus 0.1 Å, and hollows of different stacking aren't told apart.", "search": "The learned potential PET-MAD began 18 scans and 40 guesses with the bonds half made, and refined the lowest, which it also tried at 24 other places. Another learned potential climbed from 32 copies of the lowest tops. DFT tried 1 of the lowest paths, and a lower one may exist. Moves between sites and conformers are taken to be faster than the step. One calculator jumped between all these structures, which is the likely cause of any warning on its trajectory's energy.", "known_errors": ["Against 15 barriers of small molecules on Ru, Rh, Ir and NiAl, derived from measurements (three are those of functionals that match molecular beams, one of them RPBE), the mean absolute error was 0.41 eV (46% of the mean size) in rev-vdW-DF2, 0.50 (55%) in r²SCAN+rVV10, 0.35 (39%) in optB88-vdW and 0.16 (18%) in RPBE. On average rev-vdW-DF2 put the 7 from the gas 0.56 eV (77%) too low, the 5 splittings on the surface 0.29 eV (31%) too low and the 3 recombinations 0.28 eV (22%) too high. In rev-vdW-DF2, 29 differences between them of over 0.2 eV (0.87 on average) were 58% off, and 86% had the right sign. So rev-vdW-DF2 missed our pass mark (0.2 eV and 25%, with differences under 50% off and 85% right in sign). RPBE met it. Trends between faces are barely tested. No measured case had a halogen, a precursor or a large ligand, or was on Mo or a silicide.", "A random 162 steps were searched again on PET-MAD alone, about three times as hard and from another seed. In rev-vdW-DF2 its top was over 0.1 eV lower (about 14% of a typical barrier) in 24, and that much higher in 11. Only 10 of the lower ones were converged saddles that lead to the products, and those were at most 0.5 eV lower.", "As a test of the program alone, VASP made r²SCAN+rVV10 single points on the same structures for 1099 steps of smaller fragments without spin. Its barriers differed from our DFT code's by a mean 0.004 eV (0.6% of their mean size), and by at most 0.03."], "outcome": "The top is a saddle that was converged on DFT's forces, with a negative curvature along its mode. DFT relaxations from its two sides gave the structures before and after it. Those could stop at 0.05 eV/Å, so either may be a shelf and no true minimum.", "top_above_the_reactants_eV": {"rev-vdW-DF2": 0.8, "r²SCAN+rVV10": 0.81, "optB88-vdW": 0.88, "RPBE": 0.85, "range": "0.08 eV, 10% of their mean size (0.08 eV without RPBE)"}, "reaction_energy_eV": {"rev-vdW-DF2": -0.61, "r²SCAN+rVV10": -0.74, "optB88-vdW": -0.57, "RPBE": -0.57, "range": "0.17 eV, 27% of their mean size (0.17 eV without RPBE)", "signs": "agree"}, "rates": {"about": "By transition-state theory, at kT/h over the highest in free energy of the top and the two sides, with no tunnelling, diffusion or count of equivalent paths. Where two fragments meet, a constant is per site, and is to be multiplied by both coverages. The adsorbate's atoms vibrate harmonically on a rigid slab, with imaginary modes and those under 50 cm⁻¹ raised to that, which understates the entropy of what is loosely bound.", "°C": [200, 300, 400], "forward": {"rev-vdW-DF2_zero_point_change_to_the_top_eV": -0.19, "rev-vdW-DF2_prefactor_over_the_top_at_300_°C_per_s": "1.0e+12", "log10_rate_constant_per_s": {"rev-vdW-DF2": [5.5, 6.7, 7.5], "r²SCAN+rVV10": [5.4, 6.6, 7.4], "optB88-vdW": [4.7, 6.0, 6.9], "RPBE": [5.0, 6.2, 7.1], "range": [0.8, 0.7, 0.6], "range_without_RPBE": [0.8, 0.7, 0.6]}}, "backward": {"rev-vdW-DF2_zero_point_change_to_the_top_eV": -0.07, "rev-vdW-DF2_prefactor_over_the_top_at_300_°C_per_s": "7.0e+12", "log10_rate_constant_per_s": {"rev-vdW-DF2": [-1.4, 1.1, 2.9], "r²SCAN+rVV10": [-3.1, -0.3, 1.7], "optB88-vdW": [-2.0, 0.6, 2.5], "RPBE": [-1.6, 1.0, 2.8], "range": [1.7, 1.4, 1.2], "range_without_RPBE": [1.7, 1.4, 1.2]}}}, "in_rev-vdW-DF2": {"apart": {"CH3C(CH)NH2*": "C to 1 Co and 1 Si", "CH3C(CH)NH*": "C to 1 Co and 1 Si; N to 1 Si", "H*": "H to 1 Co and 1 Si"}, "along_the_path": {"before": {"eV_against_the_top_on_the_structures_mesh": -0.45, "parting_N8–H9_Å": 1.03, "bonded": "C to 1 Co; N to 1 Si"}, "top": {"eV_against_the_top_on_the_structures_mesh": 0.0, "parting_N8–H9_Å": 1.3, "bonded": "C to 1 Co and 1 Si; N to 1 Si"}, "after": {"eV_against_the_top_on_the_structures_mesh": -1.37, "parting_N8–H9_Å": 2.77, "bonded": "C to 1 Co and 1 Si; N to 1 Si; H to 1 Co and 1 Si"}}, "at_the_top": {"bonds_to_the_slab_Å": {"C1–Si(s)": [2.03], "C1–Co(s)": [2.03], "N8–Si(s)": [1.92]}, "own_bonds_Å": {"C1–C3": 1.39, "C3–C4": 1.49, "C3–N8": 1.4, "N8–H9": 1.3}, "bader_charge_e": -0.82, "bader_charges_e": {"C1": -0.61, "C3": 0.36, "C4": 0.03, "N8": -1.29}, "work_function_eV": {"clean": 5.15, "with_it": 4.0}, "d_band_centre_of_the_bonded_atoms_when_clean_eV": -1.26, "largest_move_of_a_slab_atom_Å": 0.1, "wavenumbers_cm-1": "1406i 67 128 140 182 255 275 338 496 564 627 685 817 883 965 988 1017 1109 1126 1251 1307 1354 1409 1424 1461 2919 2951 2963 3042 3371", "structure_Å": "C1 0.00 0.00 1.32; H2 0.70 0.67 1.84; C3 -0.79 -0.74 2.19; C4 -0.52 -0.89 3.66; H5 -1.41 -0.63 4.26; H6 0.32 -0.26 3.97; H7 -0.27 -1.94 3.89; N8 -1.91 -1.41 1.68; H9 -1.76 -2.52 1.02; H10 -2.60 -1.69 2.39; Co(s) -0.61 0.28 -0.60; Si(s) 1.29 -0.88 0.02; Si(s) -2.52 -0.83 -0.04"}}, "run_times": ["a search for a fragment's poses with the learned potential PET-MAD (118 atoms): 1,025 s on 16 vCPUs (AMD EPYC).", "a search for a step's saddles with the learned potential PET-MAD (118 atoms): 1,793 s on 16 vCPUs (AMD EPYC).", "rev-vdW-DF2 search for a saddle and its ends in our DFT code, with the learned potential PET-MAD choosing the steps (118 atoms): 521 s on 16 vCPUs (AMD EPYC).", "rev-vdW-DF2 relaxation of a slab in our DFT code (108 atoms): 32 s on 16 vCPUs (AMD EPYC).", "rev-vdW-DF2 single point on a slab in our DFT code, with a search for lower electronic states, 3 runs (108 to 118 atoms): 19 to 274 s each on 16 vCPUs (AMD EPYC).", "r²SCAN+rVV10 single point on a slab in our DFT code, with a search for lower electronic states, 2 runs (108 to 118 atoms): 115 to 241 s each on 16 vCPUs (AMD EPYC, Intel Xeon).", "optB88-vdW single point on a slab in our DFT code, with a search for lower electronic states, 2 runs (108 to 118 atoms): 45 to 91 s each on 16 vCPUs (AMD EPYC).", "RPBE single point on a slab in our DFT code, with a search for lower electronic states, 2 runs (108 to 118 atoms): 34 to 101 s each on 16 vCPUs (AMD EPYC, Intel Xeon).", "searches for saddles and their ends with a learned potential, and not DFT (118 atoms): 16 s on one shared H100.", "rev-vdW-DF2 force constants of an adsorbate by finite differences in our DFT code, 2 runs (118 atoms): 496 to 1,231 s each on 16 vCPUs (AMD EPYC, Intel Xeon)."]}